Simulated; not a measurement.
{"material": "amorphous SiO₂/largely crystalline HfO₂ with an oxide layer of 75% P and 25% Sr", "family": "dipole layers between amorphous silica and largely crystalline hafnia", "design": {"dopant": "Sr", "codopant": "P", "share": 75}, "added_cations_1e14_per_cm2": {"P": 5.44, "Sr": 1.81}, "method": "Learned potentials made this structure. NEP89 quenched the two films, and PET-MAD relaxed them, and then, with every mass set to 25 u, melted the middle of the stack at 5000 K, held it at 3200 K for 4.5 ps, cooled it to 1400 K in 9 ps and then to 100 K, and relaxed it. r²SCAN at 500 eV (PAW, Γ point, dipole correction) then relaxed it for up to 12 steps, towards 0.12 eV/Å. Atoms tagged 0 stayed where the potentials put them, and those tagged 2 moved as one body. The undoped stacks' and crystalline oxides' values were calculated beforehand in the DFT code, with the same PAW files. A threshold shift is the vacuum step of a blank, which is the same stack with a layer of HfO₂, less this stack's. In trials with P alone, no chain of bonds joined the silica to the hafnia in 3 of 16 cells. The shift of such a cell is that of two separate faces with the oxide between them, and not of a bonded gate stack.", "check_against_measurements": "This method missed its check: for six elements, differences between mean shifts were 0.32 V off, where 0.25 was allowed and predicting no change gives 0.44. That supports a large change's direction, and not its size. The other quantities are unchecked. No measured shift was compared for P. Measured with Sr alone, in other stacks: the most negative of five caps of unknown dose (Kirsch et al., Applied Physics Letters, 2008), whose shifts were 0.25 to 0.6 V in size (Sivasubramani et al., VLSI Symposium 2007).", "limits": "There is no silicon channel, gate metal or fixed charge, and the layer was put at the interface by hand. The potentials have no explicit long-range electrostatics. PET-MAD's energies favour large dipoles more than r²SCAN's do, so it probably exaggerates differences between layers. The slab's free faces can set its gap. The melt's height is fixed by an assumed volume for each oxide, which the added thickness mostly repeats.", "note": "This is one small glass. Its step scatters from glass to glass by 0.6 to 1.2 V, depending on the layer, so only the mean of many is a prediction. A state's shares are as the DFT code divides it among the atoms, and another division would give other shares.", "zero_of_the_shifts": "The blank only adds HfO₂ to HfO₂, which should shift nothing, yet its vacuum step lies 0.26 ± 0.05 V from that of the stack with no layer, for an unknown cause. So the zero of these shifts is unsure by about that much, and those from the blank were mostly more negative than the measured ones.", "threshold_shift_of_all_cells_V": {"mean": -0.526, "standard_error": 0.096, "cells": 126, "mean_from_the_stack_with_no_layer": -0.262}, "r2SCAN": {"vacuum_step_hafnia_less_silica_eV": 1.229, "slab_gap_eV": 2.975, "highest_filled_state_shares": {"O": 0.96, "Si": 0.0, "Hf": 0.04, "Sr": 0.0, "P": 0.0}, "lowest_empty_state_shares": {"O": 0.71, "Si": 0.27, "Hf": 0.0, "Sr": 0.01, "P": 0.01}, "threshold_shift_V": -1.776, "largest_force_left_eV_per_angstrom": 0.108, "dopants": {"P": {"effective_coordination_number": 3.88, "oxygen_bond_angstrom": 1.534, "share_of_its_oxygens_on_Si": 0.23, "share_of_its_oxygens_on_Hf": 0.5}, "Sr": {"effective_coordination_number": 5.91, "oxygen_bond_angstrom": 2.574, "share_of_its_oxygens_on_Si": 0.18, "share_of_its_oxygens_on_Hf": 0.64}}, "Si_O_Si_bridges": 45, "oxygens_on_one_Si": 6, "O_O_bonds": 0}, "structure_from_the_learned_potentials": {"cell_angstrom": [10.5, 10.5, 30.0], "elements": "O O Si Si O O O O O Si O O O Si Si Si O O Si O Si O O Si O Si O Si O O O O O O O Si Si O Si O Si Si Si O O O Si Si O Si O O O O Si O O Si O O O O O O Si O O O O O Si O Hf O O O O Hf Hf Hf O O O O O Hf O Hf O Hf O O O O Hf Hf O O Hf O O O Hf Hf Hf O O O O Hf O O Hf O O Hf Hf O O O O O O O O Hf O Hf O O O O Hf O O O Hf Hf O Hf O O Hf O O O O O O O Sr O P P P O P Sr P O P O O O O O O O O", "tags": "0101110001010011111010110011101101100000001000010100000110111011010100112212122211112121211122221212111212221122211211221221111211121221222112121111111111111111111111111", "positions_angstrom": [[4.548, 9.423, 6.24], [9.851, 3.466, 9.313], [1.286, 8.733, 8.849], [0.414, 2.332, 9.788], [4.932, 5.377, 13.964], [3.313, 0.77, 10.487], [8.358, 1.677, 8.41], [8.595, 7.397, 7.703], [8.01, 4.345, 7.515], [4.256, 6.234, 10.23], [7.079, 8.586, 5.75], [10.328, 1.226, 10.817], [4.397, 6.359, 8.627], [4.321, 5.8, 7.13], [5.112, 8.616, 11.939], [2.54, 10.156, 11.368], [8.705, 8.542, 9.93], [8.15, 4.508, 12.228], [8.928, 5.842, 11.652], [0.946, 1.65, 8.392], [9.356, 7.278, 9.121], [2.76, 8.645, 8.161], [5.858, 1.256, 9.629], [4.88, 4.519, 12.6], [8.089, 6.135, 5.524], [7.242, 4.876, 6.171], [6.577, 9.205, 11.518], [4.322, 1.764, 9.694], [3.795, 9.562, 12.295], [6.336, 0.711, 5.268], [4.466, 7.748, 10.746], [2.825, 5.476, 10.455], [6.229, 2.314, 7.307], [5.39, 7.87, 13.365], [3.338, 3.996, 12.557], [0.662, 1.818, 6.781], [0.393, 9.435, 6.174], [3.767, 2.085, 8.242], [6.037, 2.273, 5.71], [2.039, 2.406, 6.205], [8.977, 3.139, 7.979], [6.831, 1.205, 8.308], [10.285, 0.398, 12.208], [0.237, 0.528, 5.875], [6.647, 10.227, 7.687], [4.456, 2.57, 5.569], [3.451, 2.866, 6.824], [8.145, 8.703, 11.438], [1.895, 8.942, 5.732], [2.863, 3.938, 10.991], [9.952, 2.892, 6.696], [6.951, 3.549, 5.198], [3.434, 4.455, 7.107], [9.718, 8.455, 5.581], [8.378, 7.651, 6.116], [4.194, 3.206, 10.398], [1.541, 3.132, 10.642], [3.227, 8.516, 6.587], [9.241, 9.661, 12.146], [0.932, 5.093, 14.57], [1.395, 0.075, 12.476], [3.613, 6.975, 6.26], [6.01, 3.349, 12.754], [5.261, 5.435, 11.289], [6.135, 9.835, 6.19], [9.014, 5.954, 10.038], [0.512, 7.299, 9.025], [8.155, 7.205, 12.111], [0.296, 9.447, 7.787], [5.799, 5.492, 6.564], [5.775, 6.663, 14.39], [1.631, 9.291, 10.331], [1.476, 0.242, 23.272], [5.311, 8.996, 22.793], [1.524, 7.183, 21.07], [0.108, 0.245, 24.745], [6.786, 5.542, 18.496], [9.313, 1.991, 24.372], [1.475, 7.242, 23.271], [9.313, 8.99, 24.375], [4.246, 4.641, 17.143], [7.698, 10.283, 17.756], [3.537, 1.481, 20.077], [8.982, 10.081, 19.846], [5.356, 7.245, 24.751], [8.617, 4.635, 18.325], [8.168, 0.241, 24.801], [6.435, 5.587, 20.557], [2.588, 1.992, 22.988], [10.409, 5.615, 20.683], [3.816, 9.301, 19.582], [1.122, 8.582, 18.902], [0.108, 7.244, 24.746], [8.168, 3.742, 24.799], [4.06, 8.99, 24.376], [6.724, 7.242, 23.277], [9.522, 7.388, 20.616], [0.06, 5.497, 22.788], [4.012, 0.232, 18.149], [7.836, 1.992, 22.989], [10.424, 5.804, 12.326], [0.495, 1.625, 18.834], [9.317, 1.014, 18.009], [1.475, 3.742, 23.272], [7.008, 9.45, 19.769], [8.167, 7.241, 24.802], [5.356, 0.244, 24.75], [7.837, 5.493, 22.988], [5.772, 0.559, 19.019], [5.451, 1.912, 20.607], [7.838, 8.991, 22.989], [5.356, 3.744, 24.751], [4.06, 5.491, 24.377], [4.626, 6.298, 19.813], [1.161, 3.857, 21.125], [4.061, 1.99, 24.378], [6.683, 9.351, 16.452], [8.506, 4.969, 20.309], [0.061, 8.996, 22.789], [5.31, 5.496, 22.794], [6.799, 7.509, 20.979], [0.108, 3.743, 24.744], [2.915, 3.742, 24.799], [4.847, 10.052, 16.384], [3.885, 2.12, 17.317], [1.631, 2.073, 20.325], [6.41, 3.641, 21.205], [6.725, 0.241, 23.278], [6.617, 0.297, 21.204], [8.379, 2.739, 18.331], [7.334, 6.143, 14.47], [2.916, 0.241, 24.8], [3.037, 7.596, 19.755], [0.06, 1.996, 22.786], [2.589, 8.992, 22.985], [1.235, 0.211, 21.138], [9.312, 5.492, 24.374], [6.724, 3.742, 23.277], [5.309, 1.997, 22.793], [5.118, 6.48, 17.773], [8.876, 5.552, 16.364], [2.915, 7.241, 24.798], [0.0, 9.065, 20.669], [2.588, 5.492, 22.987], [9.312, 1.725, 15.972], [2.291, 9.939, 17.146], [7.994, 2.732, 14.078], [5.084, 3.397, 19.125], [6.172, 8.272, 18.155], [1.544, 7.351, 13.526], [1.62, 5.364, 16.925], [1.111, 7.868, 16.434], [3.937, 3.442, 18.108], [8.539, 6.629, 15.369], [0.55, 6.256, 13.726], [9.711, 6.928, 14.395], [8.665, 1.358, 14.665], [3.025, 8.791, 15.016], [7.542, 3.089, 12.571], [2.558, 3.695, 18.724], [1.046, 9.041, 17.394], [9.813, 1.126, 13.611], [0.007, 5.209, 18.69], [3.204, 7.079, 17.846], [5.344, 7.268, 15.811], [7.643, 0.252, 14.804], [8.124, 7.957, 15.931], [10.299, 9.865, 17.184], [7.875, 2.03, 11.633]]}, "structure_after_r2SCAN": {"cell_angstrom": [10.5, 10.5, 30.0], "elements": "O O Si Si O O O O O Si O O O Si Si Si O O Si O Si O O Si O Si O Si O O O O O O O Si Si O Si O Si Si Si O O O Si Si O Si O O O O Si O O Si O O O O O O Si O O O O O Si O Hf O O O O Hf Hf Hf O O O O O Hf O Hf O Hf O O O O Hf Hf O O Hf O O O Hf Hf Hf O O O O Hf O O Hf O O Hf Hf O O O O O O O O Hf O Hf O O O O Hf O O O Hf Hf O Hf O O Hf O O O O O O O Sr O P P P O P Sr P O P O O O O O O O O", "tags": "0101110001010011111010110011101101100000001000010100000110111011010100112212122211112121211122221212111212221122211211221221111211121221222112121111111111111111111111111", "positions_angstrom": [[4.548, 9.423, 6.24], [9.884, 3.534, 9.259], [1.286, 8.733, 8.849], [0.474, 2.442, 9.764], [5.022, 5.696, 13.95], [3.263, 0.914, 10.474], [8.358, 1.677, 8.41], [8.595, 7.397, 7.703], [8.01, 4.345, 7.515], [4.274, 6.382, 10.227], [7.079, 8.586, 5.75], [10.369, 1.39, 10.815], [4.397, 6.359, 8.627], [4.321, 5.8, 7.13], [5.166, 8.826, 11.784], [2.522, 10.26, 11.333], [8.81, 8.716, 9.874], [8.095, 4.85, 12.226], [8.912, 6.129, 11.657], [0.946, 1.65, 8.392], [9.361, 7.371, 9.119], [2.76, 8.645, 8.161], [5.851, 1.304, 9.621], [4.918, 4.769, 12.644], [8.089, 6.135, 5.524], [7.242, 4.876, 6.171], [6.598, 9.473, 11.315], [4.329, 1.86, 9.708], [3.825, 9.704, 12.189], [6.336, 0.711, 5.268], [4.534, 7.929, 10.598], [2.844, 5.637, 10.486], [6.229, 2.314, 7.307], [5.521, 8.101, 13.168], [3.408, 4.17, 12.548], [0.662, 1.818, 6.781], [0.393, 9.435, 6.174], [3.767, 2.085, 8.242], [6.037, 2.273, 5.71], [2.039, 2.406, 6.205], [8.977, 3.139, 7.979], [6.831, 1.205, 8.308], [10.314, 0.599, 12.22], [0.237, 0.528, 5.875], [6.647, 10.227, 7.687], [4.456, 2.57, 5.569], [3.451, 2.866, 6.824], [8.163, 8.96, 11.347], [1.895, 8.942, 5.732], [2.917, 4.086, 10.987], [9.952, 2.892, 6.696], [6.951, 3.549, 5.198], [3.434, 4.455, 7.107], [9.718, 8.455, 5.581], [8.378, 7.651, 6.116], [4.222, 3.332, 10.351], [1.598, 3.285, 10.58], [3.227, 8.516, 6.587], [9.204, 9.926, 12.115], [0.932, 5.596, 14.541], [1.407, 0.202, 12.448], [3.613, 6.975, 6.26], [6.033, 3.585, 12.768], [5.282, 5.62, 11.283], [6.135, 9.835, 6.19], [8.957, 6.096, 10.042], [0.512, 7.299, 9.025], [8.117, 7.489, 12.042], [0.296, 9.447, 7.787], [5.799, 5.492, 6.564], [5.829, 7.034, 14.336], [1.63, 9.367, 10.298], [1.506, 1.222, 23.114], [5.341, 9.976, 22.635], [1.562, 8.127, 20.925], [0.137, 1.225, 24.587], [6.855, 6.308, 18.398], [9.343, 2.971, 24.214], [1.505, 8.222, 23.113], [9.343, 9.97, 24.217], [4.272, 5.402, 16.93], [7.744, 11.011, 17.646], [3.597, 2.348, 19.948], [9.054, 11.0, 19.733], [5.386, 8.225, 24.593], [8.668, 5.383, 18.295], [8.198, 1.221, 24.642], [6.532, 6.521, 20.471], [2.618, 2.972, 22.83], [10.457, 6.554, 20.554], [3.851, 10.12, 19.413], [1.202, 9.378, 18.749], [0.138, 8.224, 24.588], [8.197, 4.722, 24.641], [4.09, 9.97, 24.218], [6.754, 8.222, 23.119], [9.554, 8.328, 20.43], [0.09, 6.477, 22.63], [4.057, 1.021, 17.959], [7.866, 2.972, 22.831], [10.413, 6.172, 12.29], [0.596, 2.465, 18.665], [9.395, 1.759, 17.991], [1.505, 4.722, 23.113], [7.052, 10.315, 19.657], [8.197, 8.221, 24.644], [5.386, 1.224, 24.592], [7.866, 6.473, 22.83], [5.781, 1.354, 18.84], [5.498, 2.802, 20.438], [7.868, 9.971, 22.831], [5.386, 4.724, 24.593], [4.09, 6.471, 24.219], [4.679, 7.12, 19.691], [1.23, 4.808, 20.959], [4.091, 2.97, 24.22], [6.77, 10.009, 16.375], [8.572, 5.841, 20.244], [0.091, 9.976, 22.63], [5.34, 6.476, 22.636], [6.825, 8.487, 20.816], [0.137, 4.723, 24.586], [2.945, 4.722, 24.641], [4.924, 10.701, 16.262], [3.871, 2.881, 17.083], [1.707, 3.002, 20.173], [6.393, 4.583, 21.02], [6.755, 1.221, 23.12], [6.702, 1.241, 21.024], [8.443, 3.486, 18.242], [7.397, 6.574, 14.48], [2.946, 1.221, 24.642], [3.082, 8.426, 19.59], [0.09, 2.976, 22.628], [2.619, 9.972, 22.827], [1.273, 1.158, 20.977], [9.342, 6.472, 24.215], [6.754, 4.722, 23.119], [5.339, 2.977, 22.635], [5.166, 7.191, 17.687], [9.017, 6.187, 16.322], [2.945, 8.221, 24.64], [0.091, 9.969, 20.534], [2.618, 6.472, 22.829], [9.392, 2.284, 15.875], [2.324, 10.677, 16.931], [8.119, 3.106, 13.958], [5.19, 4.128, 18.827], [6.221, 8.974, 18.031], [1.581, 7.777, 13.375], [1.638, 6.09, 16.861], [1.102, 8.603, 16.303], [3.996, 4.191, 17.884], [8.597, 7.199, 15.3], [0.564, 6.726, 13.654], [9.738, 7.469, 14.27], [8.78, 1.785, 14.614], [3.142, 9.271, 15.056], [7.563, 3.404, 12.509], [2.65, 4.479, 18.566], [1.078, 9.802, 17.239], [9.912, 1.433, 13.568], [0.047, 6.018, 18.6], [3.263, 7.868, 17.676], [5.341, 7.799, 15.648], [7.737, 0.706, 14.733], [8.14, 8.534, 15.796], [10.32, 10.607, 17.079], [7.889, 2.397, 11.512]]}, "run_times": ["melt and quench of 2 cells with the learned potential PET-MAD, 64 runs (169 atoms): 3,320 to 8,867 s each on 4 vCPUs (AMD EPYC).", "r²SCAN relaxation, 127 runs (169 atoms): 142 to 1,340 s each on 16 vCPUs (AMD EPYC, Intel Xeon).", "HSE06 single point, 4 runs (169 atoms): 420 to 1,516 s each on 16 vCPUs (AMD EPYC, Intel Xeon)."]}